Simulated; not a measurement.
{"formula": "SiSeS", "space_group": "Ima2", "property": "Seebeck coefficient against doping and temperature", "of": {"carriers": "electrons"}, "method": {"name": "Boltzmann equation at a constant relaxation time, on HSE06's bands with spin–orbit coupling, as our own script fitted them to its levels and r²SCAN's", "program": "The DFT code and BoltzTraP2 26.3.1", "known_error": "In our only tests with gaps over 1 eV in r²SCAN, on three oxides and TiCoSb, whose gaps reach 2.2 eV, it fell short of all 14 measured coefficients, typically by a third."}, "notes": ["BoltzTraP2 interpolated the bands from 186 k-points that symmetry leaves distinct, and misses further points near the edges by about 1 meV.", "Each mass is that of one parabolic band with as many electrons and the same conductivity or Seebeck coefficient.", "The values without an axis are for grains of all orientations side by side.", "While one sign of carrier conducts, the coefficient depends on how the relaxation time changes with energy, and not on its length. The second set of values has scattering in proportion to the density of states, which in doped crystals missed measurements by more, nearly always falling short, and sometimes had the wrong sign.", "The highest power factor is sought among the dopings of 10¹⁷ to 10²¹ per cm³ that give the coefficient the carriers' own sign, and leave the Fermi level within 0.5 eV of the gap.", "Doping only moves the Fermi level in the static crystal's bands, which is crude at 10²¹ per cm³. Phonon drag and polarons are left out, and whether the crystal can be so doped or so heated isn't calculated.", "The remaining notes are on the crystal's structure and ground state.", "The gap in r²SCAN+rVV10 is typically 20 to 30% too narrow, by our tests."], "values": {"net_doping_per_cm3": [1e+18, 1e+19, 1e+20, 1e+21], "seebeck_coefficient_microvolt_per_K": {"300 K": [-502, -306, -125, -33], "600 K": [-587, -389, -199, -66], "900 K": [-641, -443, -250, -97]}, "seebeck_coefficient_with_scattering_by_density_of_states_microvolt_per_K": {"300 K": [-465, -270, -96, -11], "600 K": [-545, -347, -158, -23], "900 K": [-590, -392, -199, -38]}, "seebeck_coefficient_by_axis_microvolt_per_K": {"a": {"300 K": [-538, -340, -151, -48], "600 K": [-626, -428, -234, -93], "900 K": [-687, -489, -294, -133]}, "b": {"300 K": [-501, -304, -124, -27], "600 K": [-583, -385, -194, -53], "900 K": [-632, -434, -240, -78]}, "c": {"300 K": [-496, -300, -120, -29], "600 K": [-579, -381, -191, -61], "900 K": [-632, -434, -241, -92]}}, "conductivity_over_relaxation_time_1e18_per_ohm_m_s": {"300 K": [0.035, 0.35, 3.4, 29], "600 K": [0.034, 0.33, 3.3, 29], "900 K": [0.032, 0.32, 3.1, 27]}, "conductivity_over_relaxation_time_by_axis_1e18_per_ohm_m_s": {"a": {"300 K": [0.01, 0.11, 1.3, 20], "600 K": [0.013, 0.14, 1.5, 20], "900 K": [0.016, 0.16, 1.6, 21]}, "b": {"300 K": [0.046, 0.46, 4.5, 34], "600 K": [0.044, 0.43, 4.2, 33], "900 K": [0.04, 0.4, 3.9, 30]}, "c": {"300 K": [0.048, 0.48, 4.5, 33], "600 K": [0.044, 0.43, 4.2, 32], "900 K": [0.04, 0.4, 3.9, 31]}}, "fermi_level_above_the_conduction_band_bottom_eV": {"300 K": [-0.09, -0.03, 0.06, 0.32], "600 K": [-0.23, -0.11, 0.03, 0.31], "900 K": [-0.39, -0.21, -0.02, 0.29]}, "conductivity_mass_in_electron_masses": {"300 K": [0.81, 0.81, 0.83, 0.97], "600 K": [0.84, 0.84, 0.86, 0.99], "900 K": [0.88, 0.88, 0.9, 1.0]}, "seebeck_mass_in_electron_masses": {"300 K": [1.1, 1.1, 1.0, 1.1], "600 K": [1.0, 1.0, 1.0, 1.1], "900 K": [1.0, 1.0, 1.0, 1.2]}, "highest_power_factor_over_relaxation_time_1e10_W_per_m_K2_s": {"300 K": 5.4, "600 K": 14, "900 K": 26}, "doping_at_that_power_factor_per_cm3": {"300 K": 8e+19, "600 K": 2e+20, "900 K": 6e+20}, "seebeck_coefficient_at_that_power_factor_microvolt_per_K": {"300 K": -144, "600 K": -138, "900 K": -124}, "gap_of_these_bands_eV": 3.19}, "structure": {"cell": {"a": 5.672, "b": 5.731, "c": 9.7}, "sites": [["Si", "4a", 0, 0, 0], ["Se", "4b", 0.25, 0.2289, 0.1238], ["S", "4b", 0.25, 0.6974, 0.383]], "relaxed_in": "r²SCAN+rVV10", "starting_structure": "a calculated one from the Open Quantum Materials Database"}, "ground_state": {"method": "r²SCAN+rVV10", "program": "dft", "energy_above_hull_meV_per_atom": 15, "magnetic_order": "none"}, "notes_on_the_results": {"notes": ["The bands are r²SCAN's, corrected by a fit to HSE06's own levels at 59 k-points. Near the edges the fit misses a point that is left out of it by about 2 meV, on average.", "The bands have a gap of 3.19 eV, against a gap of 2.55 eV in r²SCAN with spin–orbit coupling.", "Within 0.3 eV of their bottom, the conduction bands have minima at the zone-boundary point k = (0, 0, 1) (one valley). Here k is in the reciprocal axes of the conventional cell. Valleys with a barrier of under 15 meV between them count as one."]}, "run_times": {"this_property": ["r²SCAN single point, 2 runs (6 atoms): 5 s (72 k-points) and 15 s (245 k-points) on 4 vCPUs (AMD EPYC).", "r²SCAN single point with band energies, 2 runs (6 atoms, 72 k-points): 11 s (bands at 11 k-points) and 18 s (bands at 78 k-points) on 4 vCPUs (AMD EPYC).", "r²SCAN+SOC single point with band energies, 3 runs (6 atoms, 72 k-points): from 7 s (bands at 48 k-points) to 32 s (bands at 147 k-points) on 16 vCPUs, summing to 59 s.", "r²SCAN+SOC single point with band energies (6 atoms, 72 k-points, bands at 11 k-points): 25 s on 4 vCPUs (Intel Xeon).", "Gaussian-process model of a hybrid's correction to the bands, 3 runs: 1 s each on 4 vCPUs (AMD EPYC), summing to 3 s.", "HSE06+SOC single point with band energies, 2 runs (6 atoms, 32 k-points, light settings): 72 s (bands at 28 k-points) and 1.8 min (bands at 20 k-points) on 16 vCPUs (Intel Xeon).", "BoltzTraP2, band interpolation and Boltzmann transport (6 atoms, 12 bands, 186 irreducible k-points): 6 s on 4 vCPUs (AMD EPYC).", "BoltzTraP2, band interpolation and search for valleys (6 atoms, 12 bands, 186 irreducible k-points): 2 s on 4 vCPUs (AMD EPYC).", "Together these used 69 vCPU-minutes."]}}